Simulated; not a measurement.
{"formula": "Mg6Ga5Al", "space_group": "Immm", "property": "plasma frequency and Fermi velocity", "method": {"name": "r²SCAN", "program": "The DFT code and BoltzTraP2 26.3.1", "known_error": "In our tests on 28 metals, its plasma frequencies missed the measured ones by 13% in the median and were mostly too high, most of all in the magnets Fe and FeSn, at 1.7 and 2.6 times the measured."}, "notes": ["BoltzTraP2 interpolated the bands from 2985 irreducible k-points. The sums over the Fermi surface are at 300 K, without spin–orbit coupling. The plasma frequency is Drude's, unscreened. All electrons are taken to have one mean free path λ, which isn't calculated. Correlations that make electrons heavier are left out."], "values": {"plasma_frequency_eV": 8.18, "rms_fermi_velocity_1e5_m_per_s": 12.2, "resistivity_times_mean_free_path_1e-16_ohm_m2": 9.54, "lowest_plasma_frequency_eV": 7.43, "highest_plasma_frequency_eV": 8.69, "resistivity_times_mean_free_path_along_best_axis_1e-16_ohm_m2": 8.58, "resistivity_times_mean_free_path_along_worst_axis_1e-16_ohm_m2": 11.0}, "structure": {"cell": {"a": 4.23, "b": 8.174, "c": 12.817}, "sites": [["Mg", "4g", 0, 0.2365, 0], ["Mg", "8l", 0, 0.2571, 0.3324], ["Ga", "2b", 0, 0.5, 0.5], ["Ga", "4i", 0, 0, 0.1741], ["Ga", "4j", 0.5, 0, 0.3457], ["Al", "2c", 0.5, 0.5, 0]], "relaxed_in": "r²SCAN", "starting_structure": "a calculated one from the Alexandria database"}, "ground_state": {"method": "r²SCAN", "program": "dft", "energy_above_hull_meV_per_atom": 50, "magnetic_order": "none"}, "notes_on_the_results": {"notes": ["The plasma frequency is 8.69 eV along c, 8.36 along a and 7.43 along b, with a root mean square of 8.18. On their own k-mesh, these sums have 0.32 states per eV and atom at the Fermi level.", "The resistivity times λ is 8.58 × 10⁻¹⁶ Ω m² along c, 9.31 along a and 11.0 along b, with a harmonic mean of 9.54."]}, "run_times": {"this_property": ["r²SCAN single point with band energies, 10 runs (12 atoms, 189 k-points): from 7 s (bands at 64 k-points) to 34 s (bands at 1,493 k-points) on 16 vCPUs (AMD EPYC), summing to 3.2 min.", "BoltzTraP2, band interpolation and Boltzmann transport, 5 runs (12 atoms, 8 bands): from 13 s (64 irreducible k-points) to 65 s (2,985 irreducible k-points) on 4 vCPUs (AMD EPYC), summing to 2.1 min.", "Together these used 59 vCPU-minutes."]}}